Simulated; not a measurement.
{"formula": "CaCuAgIn", "space_group": "F-43m", "property": "optical response and colour of a metal", "method": {"name": "r²SCAN", "program": "dft", "known_error": "In our tests on 21 metals, its reflectance near 633 nm missed the measured one by 4 percentage points in the median, but by 19 to 28 in copper, TiN and AuAl₂, and in an earlier test by 38 in VN."}, "notes": ["The spectrum is that of independent particles, without local fields or spin–orbit coupling. The free electrons' damping isn't calculated, but taken as 0.1 eV. The transitions between bands are smeared by 0.1 eV, and their lifetimes, which would smooth peaks and dips, are left out.", "A reflectance is a flat surface's at normal incidence, and the colour is that of its mirror reflection in daylight. They and ε are means over polarisations. The film is free-standing and has that mean ε, and the sunlight is AM1.5G. The sphere is far smaller than the wavelength, and a value for a range is a mean over photon energy.", "r²SCAN puts the filled d bands of Cu and Ag too high, so any transitions from them begin too low, in a true metal by some tenths of an eV.", "The lowest plasmon is taken as the first energy at which ε₁ rises through zero with an ε₂ under 2, or under 5 if that zero is sharp. The strongest peak of energy loss can lie far higher. Over 8 eV ε₁ often grazes zero, so the plasmon can be many eV wide, and another zero could have counted. Its energy hasn't been tested against measurement."], "structure": {"cell": {"a": 6.836}, "sites": [["Ca", "4a", 0, 0, 0], ["Cu", "4c", 0.25, 0.25, 0.25], ["Ag", "4d", 0.75, 0.75, 0.75], ["In", "4b", 0.5, 0.5, 0.5]], "relaxed_in": "r²SCAN", "starting_structure": "a calculated one from the Alexandria database"}, "values": {"unscreened_plasma_energy_of_free_electrons_eV": 6.4, "lowest_plasmon_eV": 11.25, "interband_onset_eV": null, "reflectance_percent": {"450 nm": 60, "550 nm": 77, "633 nm": 78, "650 nm": 78}, "permittivity_at_633_nm": {"ε1": -18, "ε2": 12}, "interband_ε2": {"0.5 eV": 41, "0.75 eV": 26, "1 eV": 23, "1.25 eV": 23, "1.5 eV": 23, "2 eV": 11, "3 eV": 4.9, "5 eV": 6.3}, "plasmonic_quality_−ε1/ε2_at_633_nm": 1.5, "colour_CIELAB": {"L*": 90, "a*": -4, "b*": 12, "C*": 13}, "sunlight_absorbed_by_an_opaque_piece_percent": 26, "daylight_through_a_10_nm_film_percent": 37, "absorption_of_a_small_sphere_in_water_um2_per_um3": {"400 to 700 nm": 31, "700 to 1350 nm": 3.9}, "mean_interband_ε2_from_800_to_2500_nm": 26}, "ground_state": {"method": "r²SCAN", "program": "dft", "energy_above_hull_meV_per_atom": 133, "magnetic_order": "none"}, "notes_on_the_results": {"notes": ["The mean ε₁ first rises through zero at 3.75 eV, but with an ε₂ of 3.9 that is too damped to count as a plasmon. With such a loss a zero counts only if its width is under a fifth of its energy, and this one's width is 0.82 eV. The lowest zero that is sharp, or has little loss, is the plasmon at 11.25 eV.", "Up to 8 eV, the mean ε₂ of the transitions between bands has a local peak of 8.0 at 4.2 eV. It is already over 1 at 0.3 eV, the lowest energy that is looked at, so no onset is given. A clear window, in which it stays under 1 just above the plasmon, is looked for only where the plasmon lies under 5 eV.", "Between 0.5 and 5 eV, a small sphere of it in water absorbs with its most prominent peak at 3.46 eV, where its cross-section for each volume is 80 μm² per μm³ and ε is −2.1 + 4.2i. The sphere's plasmon needs ε₁ near −3.5 and a small ε₂."]}, "run_times": {"this_property": ["r²SCAN single point with independent-particle optics (4 atoms, 9×9×9 k-mesh, 61 bands, k·p interpolation between the k-points): 27 s on 4 vCPUs (Intel Xeon)."]}}